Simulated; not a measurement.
{"formula": "Pr2Te4O11", "space_group": "C2/c", "property": "the f ion's valence, multiplet and levels, and the gap that they leave", "method": {"name": "the Hubbard-I limit, starting from the crystal as relaxed in r²SCAN", "program": "Elk 10.2.4; Quantum ESPRESSO 7.5 for the free ion's tabulated level and orbital", "run_in": "PBEsol", "as_run": ["Hubbard-I limit, from all-electron PBEsol without spin in Elk, with Pr's 4f electrons held in its core. The model omits their mixing with the bands, and their crystal field. The count is changed on every Pr at once, so a dilute one's levels may differ."], "by_quantity": ["effective moment of the f ion: the free ion's multiplets, at 300 K", "position of the lowest empty 4f level, valence of the f ion: Hubbard-I limit"], "in_general": "All-electron PBEsol holds the f electrons in the core. Half an electron more or fewer gives the energy to gain or lose one. The free ion's multiplets are added, scaled to the lanthanides' measured spectra and ionisation energies (NIST). Mixing, crystal field and relaxation are left out. The loss energy is within 0.4 eV of EuO's and Ce₂O₃'s measured gaps, the gain energy 1 eV under Eu₂O₃'s (arXiv:1203.6771, cond-mat/0503667). Elk gives the crystal's levels, Quantum ESPRESSO the free ion's level and orbital, and TRIQS its multiplets. Our own scripts integrate the orbital's repulsion, add these up and choose the valence.", "caveats": ["PBEsol puts the filled bands too high.", "The f level, and any gap that it sets, moves by about 0.3 eV with the size of the sphere in which the f electrons are held.", "Our PAW files hold the 4f electrons of Pr in the core, as those of a trivalent ion, so its 4f moments and levels are left out unless a method treats that shell by name."]}, "notes": ["Hubbard-I limit, from all-electron PBEsol without spin in Elk, with Pr's 4f electrons held in its core. The model omits their mixing with the bands, and their crystal field. The count is changed on every Pr at once, so a dilute one's levels may differ."], "values": {"f_ion's_valence_in_the_Hubbard-I_limit": 3, "energy_to_lift_an_f_electron_into_the_empty_bands_in_the_Hubbard-I_limit_in_eV": 5.4, "energy_to_bring_an_electron_from_the_filled_bands_into_the_f_shell_in_the_Hubbard-I_limit_in_eV": 5.6, "gap_in_the_Hubbard-I_limit_where_it_is_zero_or_a_4f_level_sets_it_in_eV": null, "PBEsol_gap_of_the_bands_other_than_f_at_the_valence_in_the_Hubbard-I_limit_in_eV": 3.3, "free_f_ion's_effective_moment_at_300_K_in_μB": 3.6}, "structure": {"cell": {"a": 12.756, "b": 5.283, "c": 16.475, "beta": 105.44}, "sites": [["Pr", "8f", 0.1178, 0.2449, 0.0375], ["Te", "8f", 0.1184, 0.2261, 0.7011], ["Te", "8f", 0.1319, 0.2205, 0.3727], ["O", "4e", 0, 0.6522, 0.25], ["O", "8f", 0.0255, 0.0953, 0.6008], ["O", "8f", 0.0734, 0.3765, 0.4531], ["O", "8f", 0.1456, 0.45, 0.1716], ["O", "8f", 0.2073, 0.0389, 0.9421], ["O", "8f", 0.2515, 0.4312, 0.3727]], "relaxed_in": "r²SCAN", "starting_structure": "a measured one from the Crystallography Open Database"}, "notes_on_the_results": {"notes": ["Pr is trivalent here, with two 4f electrons. For each Pr, it would cost 5.4 eV to lift one into the empty bands and 5.6 eV to bring one in from the filled bands.", "With trivalent Pr, the other bands have a gap of 3.3 eV, which PBEsol usually makes 1 to 2 eV too small. PBEsol puts the filled bands too high. With Eu³⁺ filling the cells of 15 hosts, the cost of gaining an electron came out 0.2 to 2 eV under the peak of its charge-transfer absorption in them (Dorenbos, J. Mater. Chem. C 11, 8129, 2023), and least so beside Ti, V or S. The 4f levels lie outside that gap, though they may lie just inside the true one.", "The cost of lifting an electron can lie well above the absorption edge where the empty bands are another cation's, and in some compounds of Ce and Pr.", "Before rounding, the two costs add up to 11.0 eV. Of that, 3.3 eV is the bands' gap, and −0.2 eV comes from Hund's rules and spin–orbit coupling. The other 7.8 eV is mostly the screened repulsion U between evenly spread 4f electrons, and partly the Fermi level's shift as the other bands fill or empty.", "The free ion's ground multiplet is ³H4, with g = 0.81 and a saturated moment of 3.2 μB, and the next lies 267 meV higher. Its effective moment at 300 K is 3.6 μB.", "Leaving the ion in an excited multiplet gives further strong peaks, which cost up to 3.1 eV more in inverse photoemission."]}, "run_times": {"this_calculation": ["Elk, PBEsol all-electron ground state with f electrons in the core, 3 runs (34 atoms): 70 to 96 min each on 16 vCPUs (AMD EPYC), summing to 4.4 h."]}}